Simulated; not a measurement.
{"formula": "TiFe3Si2", "space_group": "P-3m1", "property": "Mössbauer parameters", "of": {"nucleus": "57Fe"}, "method": {"name": "r²SCAN", "program": "dft", "known_error": "In our tests its isomer shifts missed 37 measured ones by 0.07 mm/s on average, and its splittings were typically a quarter off, but far more in FeSi, FeP and FeSe and where d orbitals are nearly degenerate."}, "notes": ["The parameters are for atoms at rest. Velocities are for the γ ray of 14.41 keV. The splitting has the sign of eQVzz, for the excited level's tabulated quadrupole moment Q of +160 mb (Stone, IAEA, INDC(NDS)-0833, 2021). A site's number counts its element's sites in the structure's order.", "The isomer shift is against α-iron, at room temperature, from the density at the nucleus by a straight line that is fitted to the measured shifts of 37 sites.", "The remaining notes are on the crystal's structure and ground state.", "r²SCAN puts the magnetic metals Cr, Fe and Co too low in energy beside many of their compounds, so one that has been made can seem unstable, most of all where that element is among its competing phases.", "In an intermetallic compound, boride, carbide or silicide of a transition metal, the gap in r²SCAN can be too wide as well as too narrow."], "structure": {"cell": {"a": 3.945, "c": 9.678}, "sites": [["Ti", "2d", "1/3", "2/3", 0.1697], ["Fe", "2c", 0, 0, 0.2576], ["Fe", "2d", "1/3", "2/3", 0.4227], ["Fe", "2d", "1/3", "2/3", 0.9155], ["Si", "1a", 0, 0, 0], ["Si", "1b", 0, 0, 0.5], ["Si", "2d", "1/3", "2/3", 0.6653]], "relaxed_in": "r²SCAN", "starting_structure": "a guess, made by putting other elements into another crystal's structure, and relaxing or resizing it with learned potentials"}, "values": {"sites": {"Fe1": {"isomer_shift_mm_per_s": 0.11, "quadrupole_splitting_mm_per_s": 0.01, "Vzz_1e21_V_per_m2": 0.075, "asymmetry": 0, "Vzz_axis": "along c (towards a neighbouring Si)"}, "Fe2": {"isomer_shift_mm_per_s": 0.21, "quadrupole_splitting_mm_per_s": -0.05, "Vzz_1e21_V_per_m2": -0.29, "asymmetry": 0, "Vzz_axis": "along c (along its bonds to Si and Ti)"}, "Fe3": {"isomer_shift_mm_per_s": 0.09, "quadrupole_splitting_mm_per_s": 0.09, "Vzz_1e21_V_per_m2": 0.54, "asymmetry": 0, "Vzz_axis": "along c (along its bonds to Si and Ti)"}}, "mean_isomer_shift_mm_per_s": 0.14}, "ground_state": {"method": "r²SCAN", "program": "dft", "energy_above_hull_meV_per_atom": 7, "magnetic_order": "none"}, "notes_on_the_results": {"notes": ["By Löwdin's projections, Fe1's d orbitals hold 7.13 electrons, and dxy + dx²−y² − (dxz + dyz)/2 − dz² is −0.01, with z along the axis of Vzz; Fe2's d orbitals hold 7.17 electrons, and dxy + dx²−y² − (dxz + dyz)/2 − dz² is +0.02, with z along the axis of Vzz; Fe3's d orbitals hold 7.11 electrons, and dxy + dx²−y² − (dxz + dyz)/2 − dz² is +0.01, with z along the axis of Vzz. These counts move charge from anions to cations, so they compare only between sites with like neighbours, and to about 0.03 electron. A positive imbalance makes Vzz more positive, but uneven p orbitals, which aren't counted, often outweigh it."]}, "run_times": {"this_property": ["r²SCAN single point with electric field gradients (12 atoms, 400 k-points): 16 s on 4 vCPUs (AMD EPYC).", "r²SCAN single point (12 atoms, 400 k-points): 21 s on 4 vCPUs (AMD EPYC).", "Together these used 2.5 vCPU-minutes."]}}